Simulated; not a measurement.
{"material": "amorphous Sb₁₆Te₄₃.₇Se₄₀.₃", "family": "chalcogenide glasses", "design": {"Ge": 0, "As": 0, "Sb": 16, "Si": 0, "Ga": 0, "chalcogens": {"Te": 52, "Se": 48}}, "nominal_atomic_percent": {"Sb": 16, "Te": 43.68, "Se": 40.32}, "method": "One small cell of this glass, which a learned potential quenched from the melt. r²SCAN-D3 in the DFT code relaxed the atoms without spin, in a cell whose volume the potential had set, and HSE06 was run on the result. A gap lies between a cell's highest filled and lowest empty levels at Γ. The gap without tail states leaves about four orbitals per hundred atoms out of each band. The formation energy is from the elements' crystals, with no correction. The quench is many orders of magnitude faster than any real melt's, and the glass has no hydrogen or pores, so a deposited film may be denser or lighter. This composition may crystallise or unmix when it is really melted. In tests r²SCAN-D3 lowered the potential's resting cells by 20 to 75 meV/atom, so the potential's structures are approximate. No glass with Sb and without Ge was compared with measurements. In such selenides this potential has given Sb four Se at 2.72 Å, where measured Ge–Ga–Sb–Se glasses have three at 2.58 Å, so this network may be its artefact.", "check_against_measurements": "None of these values has been checked against measurements.", "atoms_in_the_cell": {"Sb": 12, "Se": 31, "Te": 34}, "shows_crystalline_order": false, "formation_energy_ev_per_atom": -0.006, "r2scan_gap_ev": 0.338, "r2scan_gap_without_tail_states_ev": 1.048, "hse06_gap_ev": 0.468, "hse06_gap_without_tail_states_ev": 1.4, "relaxation": {"converged": true, "steps": 37, "energy_change_ev": -4.199, "largest_force_left_ev_per_angstrom": 0.049}, "structure_from_the_learned_potential": {"cubic_cell_side_angstrom": 13.66, "positions_angstrom": {"Sb": [[12.871, 1.278, 6.512], [1.082, 12.979, 3.993], [10.543, 3.436, 0.476], [3.217, 1.785, 6.946], [6.389, 1.418, 1.886], [11.331, 11.133, 13.639], [0.468, 13.623, 10.844], [10.044, 7.413, 1.52], [0.736, 9.907, 11.549], [0.924, 3.767, 9.198], [8.106, 10.662, 2.39], [9.674, 13.549, 9.671]], "Se": [[9.162, 13.62, 12.37], [13.507, 7.852, 10.22], [0.72, 3.711, 11.909], [4.26, 7.124, 1.291], [2.889, 1.932, 9.54], [1.658, 7.638, 4.307], [6.925, 2.655, 4.119], [10.925, 12.842, 6.898], [7.807, 8.624, 8.393], [1.165, 3.348, 6.301], [10.719, 10.667, 2.494], [12.273, 5.434, 8.553], [5.925, 3.682, 0.571], [12.668, 1.545, 9.344], [4.663, 10.078, 10.615], [12.622, 11.499, 10.45], [7.557, 12.132, 9.07], [7.577, 8.236, 1.691], [6.054, 6.657, 11.184], [12.686, 0.889, 3.84], [2.81, 5.793, 9.375], [5.081, 3.68, 6.866], [7.801, 5.898, 5.204], [9.948, 7.237, 12.532], [13.072, 12.979, 0.715], [8.547, 3.63, 12.422], [9.236, 4.995, 2.056], [13.162, 9.291, 0.102], [8.517, 2.132, 8.993], [12.492, 0.866, 12.72], [1.064, 13.035, 6.629]], "Te": [[0.992, 8.434, 7.966], [13.296, 9.239, 3.952], [9.989, 9.504, 9.445], [3.904, 10.588, 2.962], [4.822, 4.932, 2.533], [8.792, 9.464, 11.997], [3.756, 5.532, 5.695], [4.615, 11.949, 6.847], [3.078, 12.995, 13.334], [7.0, 12.36, 12.836], [7.613, 6.225, 9.217], [6.308, 0.392, 7.938], [0.16, 6.319, 1.384], [1.916, 2.307, 1.041], [9.765, 7.556, 5.218], [3.068, 1.354, 3.397], [5.798, 7.504, 5.399], [7.988, 10.08, 5.23], [11.014, 4.059, 6.798], [2.451, 6.311, 13.361], [12.348, 5.234, 12.317], [4.451, 4.682, 10.924], [9.449, 2.168, 4.327], [9.278, 0.898, 1.698], [13.626, 3.77, 2.54], [10.083, 3.788, 10.423], [8.954, 13.064, 5.357], [3.038, 9.603, 5.47], [5.1, 0.544, 11.905], [5.591, 12.497, 3.995], [3.057, 11.498, 9.274], [11.914, 5.553, 4.659], [4.064, 10.336, 13.149], [12.449, 9.407, 6.602]]}}, "structure_relaxed_by_dft": {"cubic_cell_side_angstrom": 13.66, "positions_angstrom": {"Sb": [[12.849, 1.445, 6.395], [1.091, 12.835, 4.143], [10.805, 3.329, 0.38], [3.227, 1.76, 7.17], [6.473, 1.56, 1.347], [10.964, 11.049, 13.173], [0.165, 0.063, 10.548], [10.036, 7.284, 1.842], [0.505, 10.26, 11.422], [1.026, 4.023, 9.313], [7.924, 10.446, 2.515], [9.648, 0.537, 9.491]], "Se": [[9.325, 13.26, 12.852], [13.651, 8.015, 10.168], [0.493, 3.778, 11.964], [4.168, 6.744, 1.311], [2.695, 2.032, 9.777], [1.422, 8.016, 3.248], [6.684, 2.288, 3.973], [10.675, 13.043, 7.282], [7.237, 8.779, 8.642], [1.237, 3.235, 6.318], [10.466, 10.602, 2.075], [11.761, 5.618, 8.47], [6.677, 3.983, 0.423], [12.538, 1.823, 9.2], [4.084, 9.482, 10.561], [12.172, 11.656, 10.278], [7.413, 12.83, 9.351], [7.481, 8.024, 1.812], [6.101, 6.591, 11.573], [13.024, 0.907, 3.565], [3.077, 5.758, 9.457], [4.941, 3.77, 6.837], [7.557, 5.834, 6.04], [9.621, 6.863, 12.928], [13.264, 12.289, 0.195], [8.868, 3.058, 12.317], [9.739, 4.698, 2.3], [13.084, 9.083, 13.409], [8.604, 2.745, 8.58], [13.111, 0.831, 13.019], [0.785, 13.028, 6.731]], "Te": [[1.343, 7.99, 8.025], [13.259, 9.599, 4.087], [9.393, 9.489, 9.826], [4.038, 10.549, 3.006], [5.483, 4.992, 2.607], [8.315, 9.087, 12.343], [3.71, 5.498, 5.402], [4.701, 11.838, 6.969], [3.045, 0.527, 13.006], [6.535, 11.742, 12.978], [7.022, 6.305, 9.047], [6.345, 0.615, 7.535], [0.056, 6.444, 1.343], [3.063, 2.443, 1.269], [9.487, 7.332, 5.255], [3.382, 1.157, 3.946], [5.445, 7.655, 5.799], [8.334, 9.879, 5.304], [11.048, 4.541, 6.304], [2.543, 5.42, 13.371], [12.133, 5.496, 12.301], [4.544, 4.607, 11.25], [9.199, 2.107, 4.438], [9.28, 0.687, 1.559], [0.217, 4.044, 2.786], [10.01, 4.36, 10.298], [9.329, 13.054, 5.136], [3.137, 9.571, 5.484], [5.563, 0.49, 11.849], [5.383, 12.828, 3.742], [3.153, 11.493, 9.22], [13.046, 5.821, 4.827], [4.112, 10.342, 12.957], [12.624, 8.563, 6.579]]}}, "run_times": ["a learned potential's quench at 0.5 K/ps in LAMMPS, 4 melts to a run, 4 runs (399 to 401 atoms): 4,371 to 6,127 s each on 4 vCPUs (AMD EPYC).", "a learned potential's quench of 6 small cells in LAMMPS (77 atoms): 213 s on 4 vCPUs (AMD EPYC).", "r²SCAN-D3 relaxation, 6 runs (77 to 83 atoms): 194 to 831 s each on 16 vCPUs (AMD EPYC, Intel Xeon).", "r²SCAN-D3 single point, 6 runs (77 to 83 atoms): 9 to 28 s each on 16 vCPUs (AMD EPYC, Intel Xeon).", "HSE06 single point, 6 runs (77 to 83 atoms): 30 to 55 s each on 16 vCPUs (AMD EPYC, Intel Xeon)."]}